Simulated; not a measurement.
{"formula": "ZrCrP", "space_group": "Pnma", "property": "surface energy and work function", "of": {"face": "(1 0 0)", "termination": "Zr, with Cr at 0.71 Å beneath it as cut"}, "method": {"name": "r²SCAN on a slab", "program": "dft", "known_error": "In our r²SCAN tests on four faces of Fe and Ni, work functions were 0.25 to 1.0 eV too low, and Fe's mean surface energy matched measurement; other magnets' are untested."}, "notes": ["The slab was started in the crystal's magnetic order, and no other was tried at the face.", "The surface stress is rough: in our test on one face of a metal, it went from 0.8 to 1.9 N/m with the mesh and the thickness.", "The moments are sizes, for each element's outermost atoms, however deep those lie. Each is within a sphere whose radius is about 0.4 of its atom's shortest bond, so a change in that bond at the face changes the value by that alone.", "The cut breaks 21.0 Zr–Cr (2.98 to 3.08 Å), 14.0 Zr–P (2.68 Å), 14.0 Zr–Zr (3.27 to 3.43 Å), 7.0 Cr–Cr (2.72 Å) and 7.0 Cr–P (2.45 Å) bonds per nm², for the two new faces together.", "The slab is bare and stoichiometric. A learned potential (PET-OMat) chose its cut and starting positions, from which r²SCAN relaxed it. A reconstruction may have been missed, and no other thickness was tried.", "The remaining notes are on the crystal's structure and ground state.", "r²SCAN puts the magnetic metals Cr, Fe and Co too low in energy beside many of their compounds, so one that has been made can seem unstable, most of all where that element is among its competing phases.", "r²SCAN can give a metal moments that are too large, or that the real one lacks, and can choose the wrong order.", "r²SCAN's large moments on Cr made several metals' volumes over 5% too large in our tests."], "values": {"surface_energy_J_per_m2": 2.3, "work_function_eV": 3.21, "tensile_surface_stress_averaged_over_directions_N_per_m": 1.4, "outer_atoms_move_out_from_slab_middle_A": {"Zr": -0.23}, "moment_within_spheres_of_topmost_atoms_μB": {"Cr": 3.34}, "their_moment_within_spheres_in_the_crystal_μB": {"Cr": 2.6}}, "structure": {"cell": {"a": 6.449, "b": 3.738, "c": 7.659}, "sites": [["Zr", "4c", 0.0275, 0.25, 0.1735], ["Cr", "4c", 0.137, 0.25, 0.5571], ["P", "4c", 0.2674, 0.25, 0.8666]], "relaxed_in": "r²SCAN", "starting_structure": "a calculated one from the Materials Project", "slab": {"atoms": 24, "thickness_A": 12.9, "surface_cell": {"a": 3.74, "b": 7.66, "gamma": 90.0}}}, "ground_state": {"method": "r²SCAN", "program": "dft", "energy_above_hull_meV_per_atom": 21, "magnetic_order": "antiferromagnetic"}, "run_times": {"this_property": ["The learned potential PET-OMat, first guess at the structure, which DFT may not use (12 atoms): 11 s on 4 vCPUs (AMD EPYC).", "The learned potential PET-OMat, screening and relaxations of candidate slabs, 3 runs (at most 96 atoms): from 38 s (1 face) to 2.4 min (13 faces) on 16 vCPUs, summing to 4.1 min.", "r²SCAN relaxation in a fixed cell, 3 runs (spin-polarised, cell with vacuum): from 2.2 min (24 atoms, 50 k-points, 5 steps) to 5.0 min (60 atoms, 20 k-points, 6 steps) on 16 vCPUs, summing to 9.9 min.", "r²SCAN single point, 6 runs (spin-polarised): from 55 s (12 atoms, 1,215 k-points) to 5.4 min (60 atoms, 48 k-points, cell with vacuum) on 16 vCPUs (AMD EPYC), summing to 14 min.", "Together these used 7.3 vCPU-hours.", "These runs were for 3 cuts of its faces together."]}}